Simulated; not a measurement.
{"material": "amorphous SiO₂/largely crystalline HfO₂ with an oxide layer of 50% Lu and 50% Sr", "family": "dipole layers between amorphous silica and largely crystalline hafnia", "design": {"dopant": "Sr", "codopant": "Lu", "share": 50}, "added_cations_1e14_per_cm2": {"Lu": 3.63, "Sr": 3.63}, "method": "Learned potentials made this structure. NEP89 quenched the two films, and PET-MAD relaxed them, and then, with every mass set to 25 u, melted the middle of the stack at 5000 K, held it at 3200 K for 4.5 ps, cooled it to 1400 K in 9 ps and then to 100 K, and relaxed it. r²SCAN at 500 eV (PAW, Γ point, dipole correction) then relaxed it for up to 12 steps, towards 0.12 eV/Å. Atoms tagged 0 stayed where the potentials put them, and those tagged 2 moved as one body. The undoped stacks' and crystalline oxides' values were calculated beforehand in the DFT code, with the same PAW files. A threshold shift is the vacuum step of a blank, which is the same stack with a layer of HfO₂, less this stack's.", "check_against_measurements": "This method missed its check: for six elements, differences between mean shifts were 0.32 V off, where 0.25 was allowed and predicting no change gives 0.44. That supports a large change's direction, and not its size. The other quantities are unchecked. No measured shift was compared for Lu. Measured with Sr alone, in other stacks: the most negative of five caps of unknown dose (Kirsch et al., Applied Physics Letters, 2008), whose shifts were 0.25 to 0.6 V in size (Sivasubramani et al., VLSI Symposium 2007).", "limits": "There is no silicon channel, gate metal or fixed charge, and the layer was put at the interface by hand. The potentials have no explicit long-range electrostatics. PET-MAD's energies favour large dipoles more than r²SCAN's do, so it probably exaggerates differences between layers. The slab's free faces can set its gap. The melt's height is fixed by an assumed volume for each oxide, which the added thickness mostly repeats.", "note": "This is one small glass. Its step scatters from glass to glass by 0.6 to 1.2 V, depending on the layer, so only the mean of many is a prediction. A state's shares are as the DFT code divides it among the atoms, and another division would give other shares.", "zero_of_the_shifts": "The blank only adds HfO₂ to HfO₂, which should shift nothing, yet its vacuum step lies 0.26 ± 0.05 V from that of the stack with no layer, for an unknown cause. So the zero of these shifts is unsure by about that much, and those from the blank were mostly more negative than the measured ones.", "threshold_shift_of_all_cells_V": {"mean": -0.801, "standard_error": 0.08, "cells": 128, "mean_from_the_stack_with_no_layer": -0.537}, "r2SCAN": {"vacuum_step_hafnia_less_silica_eV": -0.616, "slab_gap_eV": 4.024, "highest_filled_state_shares": {"O": 0.94, "Si": 0.05, "Hf": 0.0, "Sr": 0.0, "Lu": 0.0}, "lowest_empty_state_shares": {"O": 0.39, "Si": 0.0, "Hf": 0.61, "Sr": 0.0, "Lu": 0.0}, "threshold_shift_V": -0.766, "largest_force_left_eV_per_angstrom": 0.279, "dopants": {"Lu": {"effective_coordination_number": 4.27, "oxygen_bond_angstrom": 2.122, "share_of_its_oxygens_on_Si": 0.68, "share_of_its_oxygens_on_Hf": 0.32}, "Sr": {"effective_coordination_number": 6.62, "oxygen_bond_angstrom": 2.549, "share_of_its_oxygens_on_Si": 0.67, "share_of_its_oxygens_on_Hf": 0.48}}, "Si_O_Si_bridges": 38, "oxygens_on_one_Si": 20, "O_O_bonds": 0}, "structure_from_the_learned_potentials": {"cell_angstrom": [10.5, 10.5, 29.0], "elements": "O O O O O O O O Si O Si O O O Si O Si O O Si O Si O O Si Si Si O O O Si O O O Si O Si O O O Si O O O O O O O O Si Si Si Si O Si O O O O Si O O Si O Si O Si O O O Si Si Hf O O Hf Hf O O O O Hf O O O O O Hf O Hf O O O O Hf O O Hf O Hf O Hf O O O O O O Hf O O O O Hf Hf Hf O Hf O O Hf O O O Hf O Hf O O O Hf Hf O O Hf O Hf O O O Hf O Hf O O O Sr O O O Sr O Lu Lu O O Sr O O Lu Lu Sr", "tags": "001010101101101100101000000111100101010101101000101000101111001110101011212122221212212111121121211212122211222212112122112122122122112111121211111111111111111111", "positions_angstrom": [[5.346, 7.885, 5.453], [6.791, 5.822, 5.854], [7.019, 8.523, 12.474], [0.037, 2.566, 6.669], [6.019, 7.2, 14.405], [3.437, 4.273, 8.088], [1.018, 5.354, 11.492], [1.665, 0.792, 5.701], [3.028, 0.7, 11.878], [6.465, 1.289, 10.197], [1.586, 2.216, 6.463], [7.352, 4.889, 9.941], [8.19, 9.832, 10.388], [2.336, 8.826, 7.199], [7.889, 0.725, 9.548], [1.704, 3.802, 9.663], [7.77, 0.373, 6.302], [4.191, 5.452, 5.829], [8.758, 3.863, 11.992], [1.474, 7.513, 7.676], [8.392, 7.529, 16.175], [8.383, 5.905, 6.123], [7.542, 0.557, 7.897], [5.347, 9.317, 7.649], [9.937, 8.491, 5.913], [5.214, 8.133, 8.764], [2.143, 9.734, 5.838], [2.167, 7.997, 11.907], [4.659, 7.383, 12.038], [3.751, 7.911, 9.608], [8.333, 9.348, 11.927], [5.153, 6.782, 7.848], [8.458, 3.424, 7.988], [5.865, 2.492, 18.194], [2.932, 2.97, 8.903], [4.431, 1.6, 12.11], [5.375, 6.476, 6.251], [10.499, 8.985, 17.23], [8.534, 5.994, 7.748], [3.759, 9.926, 11.131], [9.028, 3.075, 6.49], [6.006, 3.537, 11.535], [9.951, 4.843, 9.572], [8.937, 9.77, 6.002], [9.626, 8.462, 12.324], [9.098, 7.178, 5.376], [3.725, 9.862, 5.397], [1.899, 6.135, 6.896], [9.144, 1.653, 9.906], [8.52, 4.809, 8.858], [6.117, 7.219, 12.804], [2.922, 4.879, 6.657], [5.168, 9.394, 6.021], [10.449, 7.977, 7.367], [9.11, 1.146, 13.918], [0.84, 8.941, 5.134], [6.29, 7.788, 9.829], [10.338, 1.677, 13.087], [8.189, 0.151, 12.957], [2.389, 3.13, 16.823], [6.382, 10.398, 5.588], [2.355, 1.893, 7.849], [3.556, 8.339, 11.21], [4.266, 2.668, 9.753], [9.438, 7.691, 17.383], [8.192, 1.866, 5.793], [5.346, 2.18, 10.913], [2.261, 3.598, 5.865], [1.373, 6.719, 9.173], [8.988, 4.465, 5.638], [0.965, 5.295, 9.902], [7.381, 4.454, 11.579], [3.918, 2.492, 23.441], [6.783, 5.827, 12.247], [2.629, 4.245, 23.811], [3.85, 8.292, 17.558], [1.253, 4.244, 22.341], [0.13, 9.494, 22.045], [7.91, 5.987, 21.85], [7.905, 9.489, 21.85], [8.291, 2.171, 17.535], [3.915, 9.492, 23.442], [0.884, 3.709, 17.256], [5.384, 5.993, 22.043], [5.069, 7.742, 23.862], [8.193, 2.15, 14.769], [2.656, 9.492, 21.858], [9.327, 0.511, 17.139], [6.436, 4.012, 20.213], [1.351, 5.699, 16.391], [9.195, 0.062, 19.275], [7.874, 7.741, 23.803], [0.6, 1.006, 17.87], [3.988, 7.482, 19.818], [1.252, 7.745, 22.343], [2.405, 6.762, 17.716], [2.624, 0.742, 23.813], [3.978, 9.662, 20.137], [3.431, 9.206, 15.882], [3.92, 5.992, 23.439], [1.166, 0.771, 20.279], [6.504, 4.244, 22.336], [6.293, 4.178, 15.607], [10.315, 7.745, 23.866], [5.071, 4.243, 23.864], [2.626, 7.745, 23.814], [9.496, 3.185, 19.599], [10.252, 6.277, 17.502], [9.163, 9.492, 23.434], [2.66, 5.996, 21.858], [0.133, 2.495, 22.045], [5.379, 9.495, 22.046], [7.646, 9.897, 17.345], [9.165, 2.494, 23.435], [7.405, 9.444, 19.287], [4.532, 2.841, 19.583], [5.066, 0.744, 23.866], [7.655, 2.444, 19.514], [7.873, 0.745, 23.799], [10.313, 0.743, 23.863], [2.479, 6.139, 19.728], [6.81, 0.735, 20.203], [7.876, 4.246, 23.812], [1.104, 7.704, 20.197], [6.496, 0.744, 22.334], [7.907, 2.501, 21.851], [0.537, 9.589, 19.285], [0.136, 5.995, 22.05], [10.318, 4.242, 23.865], [8.967, 8.009, 18.932], [1.25, 0.744, 22.341], [9.165, 5.991, 23.437], [5.21, 6.82, 17.478], [2.524, 1.875, 15.876], [6.499, 7.744, 22.333], [6.616, 7.729, 20.227], [5.79, 6.088, 19.334], [4.107, 1.048, 20.245], [1.328, 4.435, 20.143], [2.658, 2.49, 21.859], [6.755, 2.443, 16.157], [5.381, 2.495, 22.045], [0.827, 2.536, 19.228], [1.014, 6.747, 14.736], [7.336, 5.588, 18.258], [5.27, 9.431, 18.592], [1.123, 9.333, 14.821], [1.929, 1.495, 11.035], [2.893, 2.723, 18.36], [4.086, 4.868, 19.524], [7.138, 9.356, 14.996], [2.553, 9.482, 18.728], [0.588, 6.989, 12.65], [10.464, 2.563, 11.218], [5.77, 0.924, 15.378], [2.947, 4.486, 16.14], [4.984, 5.616, 10.108], [9.579, 0.08, 15.136], [2.62, 0.188, 13.356], [6.721, 6.077, 16.193], [3.8, 0.589, 15.027], [9.343, 5.678, 19.77]]}, "structure_after_r2SCAN": {"cell_angstrom": [10.5, 10.5, 29.0], "elements": "O O O O O O O O Si O Si O O O Si O Si O O Si O Si O O Si Si Si O O O Si O O O Si O Si O O O Si O O O O O O O O Si Si Si Si O Si O O O O Si O O Si O Si O Si O O O Si Si Hf O O Hf Hf O O O O Hf O O O O O Hf O Hf O O O O Hf O O Hf O Hf O Hf O O O O O O Hf O O O O Hf Hf Hf O Hf O O Hf O O O Hf O Hf O O O Hf Hf O O Hf O Hf O O O Hf O Hf O O O Sr O O O Sr O Lu Lu O O Sr O O Lu Lu Sr", "tags": "001010101101101100101000000111100101010101101000101000101111001110101011212122221212212111121121211212122211222212112122112122122122112111121211111111111111111111", "positions_angstrom": [[5.346, 7.885, 5.453], [6.791, 5.822, 5.854], [6.922, 8.846, 12.307], [0.037, 2.566, 6.669], [6.054, 7.512, 14.246], [3.437, 4.273, 8.088], [1.17, 5.347, 11.391], [1.665, 0.792, 5.701], [3.079, 0.909, 11.497], [6.545, 1.458, 10.151], [1.586, 2.216, 6.463], [7.314, 4.895, 9.902], [8.215, 9.922, 10.22], [2.336, 8.826, 7.199], [7.929, 0.843, 9.484], [1.571, 3.901, 9.386], [7.77, 0.373, 6.302], [4.191, 5.452, 5.829], [8.813, 4.183, 11.986], [1.474, 7.513, 7.676], [8.604, 8.029, 15.782], [8.383, 5.905, 6.123], [7.542, 0.557, 7.897], [5.347, 9.317, 7.649], [9.937, 8.491, 5.913], [5.214, 8.133, 8.764], [2.143, 9.734, 5.838], [2.092, 8.223, 11.791], [4.586, 7.609, 11.99], [3.727, 7.924, 9.544], [8.34, 9.458, 11.754], [5.153, 6.782, 7.848], [8.458, 3.424, 7.988], [6.021, 3.188, 17.783], [2.932, 2.97, 8.903], [4.513, 1.676, 11.989], [5.375, 6.476, 6.251], [10.716, 9.514, 16.907], [8.534, 5.994, 7.748], [3.723, 10.062, 10.842], [9.028, 3.075, 6.49], [6.082, 3.656, 11.65], [9.908, 4.971, 9.636], [8.937, 9.77, 6.002], [9.527, 8.437, 12.067], [9.098, 7.178, 5.376], [3.725, 9.862, 5.397], [1.899, 6.135, 6.896], [9.172, 1.785, 9.855], [8.52, 4.809, 8.858], [6.092, 7.489, 12.653], [2.922, 4.879, 6.657], [5.168, 9.394, 6.021], [10.449, 7.977, 7.367], [9.423, 1.218, 13.669], [0.84, 8.941, 5.134], [6.275, 7.806, 9.844], [10.485, 1.985, 12.797], [8.402, 0.301, 12.75], [2.684, 3.672, 16.446], [6.382, 10.398, 5.588], [2.355, 1.893, 7.849], [3.499, 8.48, 11.089], [4.424, 2.955, 9.713], [9.637, 8.242, 17.004], [8.192, 1.866, 5.793], [5.457, 2.376, 10.856], [2.261, 3.598, 5.865], [1.358, 6.81, 9.18], [8.988, 4.465, 5.638], [0.982, 5.36, 9.807], [7.386, 4.672, 11.58], [4.118, 3.212, 23.033], [6.736, 6.076, 12.105], [2.829, 4.965, 23.403], [4.134, 8.944, 17.143], [1.452, 4.964, 21.933], [0.33, 10.214, 21.636], [8.11, 6.707, 21.442], [8.104, 10.209, 21.442], [8.48, 2.705, 17.246], [4.114, 10.212, 23.034], [1.132, 4.228, 16.805], [5.583, 6.713, 21.635], [5.269, 8.462, 23.454], [8.605, 2.05, 14.82], [2.856, 10.212, 21.45], [9.545, 1.067, 16.602], [6.565, 4.691, 19.848], [1.582, 6.183, 16.116], [9.445, 0.589, 18.832], [8.074, 8.461, 23.394], [0.771, 1.633, 17.446], [4.19, 8.166, 19.394], [1.452, 8.465, 21.935], [2.645, 7.442, 17.267], [2.824, 1.462, 23.404], [4.226, 10.351, 19.72], [3.873, 9.815, 15.391], [4.12, 6.712, 23.031], [1.385, 1.484, 19.866], [6.703, 4.964, 21.928], [6.926, 4.595, 15.12], [10.515, 8.465, 23.458], [5.27, 4.963, 23.455], [2.826, 8.465, 23.406], [9.702, 3.862, 19.195], [10.487, 6.843, 17.173], [9.363, 10.212, 23.026], [2.86, 6.716, 21.449], [0.332, 3.214, 21.637], [5.579, 10.214, 21.638], [7.849, 10.515, 16.902], [9.365, 3.213, 23.026], [7.638, 10.096, 18.866], [4.728, 3.522, 19.235], [5.266, 1.463, 23.457], [7.851, 3.168, 19.118], [8.073, 1.465, 23.391], [10.513, 1.463, 23.455], [2.673, 6.846, 19.316], [7.052, 1.443, 19.78], [8.076, 4.965, 23.404], [1.305, 8.413, 19.778], [6.696, 1.464, 21.925], [8.107, 3.221, 21.442], [0.812, 10.301, 18.851], [0.335, 6.715, 21.642], [10.517, 4.962, 23.457], [8.99, 8.527, 18.469], [1.45, 1.464, 21.933], [9.364, 6.711, 23.028], [5.518, 7.484, 17.128], [2.841, 2.458, 15.453], [6.699, 8.464, 21.925], [6.773, 8.434, 19.841], [5.985, 6.741, 18.999], [4.333, 1.727, 19.912], [1.512, 5.14, 19.701], [2.858, 3.21, 21.451], [6.948, 2.872, 15.887], [5.58, 3.214, 21.637], [1.01, 3.192, 18.791], [1.148, 7.033, 14.424], [7.533, 6.08, 17.971], [5.508, 10.125, 18.177], [1.552, 9.47, 14.505], [2.274, 1.865, 10.465], [3.104, 3.304, 18.003], [4.249, 5.549, 19.128], [7.022, 9.788, 14.777], [2.832, 10.174, 18.275], [0.53, 7.055, 12.429], [10.447, 2.93, 11.01], [5.923, 1.519, 14.898], [3.274, 5.06, 15.868], [4.904, 5.611, 10.094], [10.085, 0.193, 14.742], [2.472, 0.553, 12.928], [7.041, 6.498, 15.916], [3.988, 1.222, 14.371], [9.575, 6.336, 19.421]]}, "run_times": ["melt and quench of 2 cells with the learned potential PET-MAD, 64 runs (162 atoms): 1,963 to 6,374 s each on 4 vCPUs (AMD EPYC, Intel Xeon).", "r²SCAN relaxation, 128 runs (162 atoms): 132 to 959 s each on 16 vCPUs (AMD EPYC, Intel Xeon).", "HSE06 single point, 4 runs (162 atoms): 443 to 1,154 s each on 16 vCPUs (AMD EPYC, Intel Xeon)."]}